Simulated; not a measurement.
{"property": "capture of carriers at a defect's level", "host": "crystalline InGaZnO₄, with Ga and Zn ordered in rows", "formula": "InGaZnO4", "space_group": "P2/m", "defect": "Li on a site of Zn", "symbol": "Li_Zn", "level": "(+1/0)", "series": ["Capture at the levels of Li_Zn in crystalline InGaZnO₄, with Ga and Zn ordered in rows", "Capture at the (+1/0) level of Li_Zn in crystalline InGaZnO₄, with Ga and Zn ordered in rows, alone and with a neighbouring defect", "Capture at the (+1/0) level of defects on a site of Zn in crystalline InGaZnO₄, with Ga and Zn ordered in rows", "Capture at the (+1/0) level of Li on a cation's site, in several hosts"], "method": "Every value is calculated by DFT, and not measured, in our plane-wave PAW DFT code. Each is under its method's name: the screened hybrid HSE06; DD-r²SCAN, which is r²SCAN with a share of 1/ε∞ = 0.247 of unscreened exact exchange; the middle-range hybrid HISS; or plain r²SCAN, whose gap is too narrow. The cell has 168 sites, on r²SCAN's lattice, with one mean-value k-point and smooth cutoffs centred on 510 eV (HSE06 and HISS) and 540 eV (DD-r²SCAN and r²SCAN). Each charge's start came from a search of many sites, shapes and spins in r²SCAN and HSE06, on an earlier build. HSE06 relaxed those starts. To find two states that a downhill path joins, one charge's structure is then given the other charge and relaxed. Each method relaxed both states at those spins, and followed each along the line through the minima, with closed shells kept unpolarised. Lower electronic states were searched for at both minima's structures, and not at the other points. The points take a looser SCF tolerance than the default, which moved a test's energy by under 0.2 meV. Where the carrier leaves its orbital on the defect, the difference of the two curves is extended as a straight line. Levels have Kumagai and Oba's correction (Phys. Rev. B 89, 195205), and count from that method's own band edges. The ions beyond the cell are added, as a second vibration that a point charge displaces, to the relaxation energies, Huang–Rhys factors, light, barriers and cross-sections. Cross-sections follow Alkauskas, Yan and Van de Walle (Phys. Rev. B 90, 075202), on each method's anharmonic curves. All take HSE06's electron–phonon coupling with the bands within 26 meV of the edge, uncorrected for the cell's charge, and a point charge's Sommerfeld factor at HSE06's harmonic mean mass. That analysis is by our own code. There is no spin–orbit coupling, dispersion term, vibrational entropy or narrowing of the gap by vibrations.", "lab_check": {"result": "This kind missed most of the marks that were set before it was compared with measurements. Only its levels passed. The figures are HSE06's, mostly for Si, Ge and GaN, and no gate oxide or silicon nitride was checked.", "levels": "Passed in HSE06 and DD-r²SCAN, and missed in the other two. 55 of 57 were found, and missed by 0.13 eV on average (10% of the gap), and by up to 0.67. DD-r²SCAN's missed by 0.13, HISS's by 0.18 and r²SCAN's by 0.28. Differences within a host missed by 0.14 eV, which is 90% of their mean size, though those over 0.2 eV had the right sign in 93% of pairs. The only three in oxides (Ga₂O₃ and ZnO) were all about 0.4 eV too shallow (34 to 71% of their depth). HSE06's gaps of GaN and AlN are 8% too narrow, and the other hybrids' 5 to 16% too wide. Oxides' gaps may be further off.", "relaxation_energies": "Missed. 20 were too large by 0.17 eV on average (53% of the measured mean), as an offset and not a factor, and the other hybrids' were larger still. In GaN about 0.07 eV of that comes from how the measured ones are defined. Changes within a host were good to 28%, and those over 0.1 eV had the right sign in 96% of pairs. Ten phonon energies were 37% too low, largely as they leave out the ions beyond the cell.", "light": "Missed. All 16 energies were too low, by 0.45 eV on average (17%; DD-r²SCAN's missed by 12% and HISS's by 11%) and by up to 1.3 in ZnO, though changes over 0.2 eV within a host all had the right sign. Ten widths in GaN were within 11% on average, but their order was unreliable.", "cross_sections": "Missed badly. 30 of 44 got a value. The 16 that release under three times their relaxation energy were off by a median factor of 10, and by up to 10⁵. The other 14 were off by a median factor of about 6,000, and by up to 10¹⁰ or more, nearly all too low, as were all 7 at attractive centres.", "barriers": "Missed. The cross-sections' own had a value for only 11, which missed by 0.02 eV on average, or as much as their size. Of the 16 classical barriers on the curves, 8 were under 0.1 eV, and the rest were 0.12 to 2.3 eV. So a high barrier or a small cross-section here doesn't show that the real capture is slow."}, "known_error": "A random sample, of 69 levels of 25 defects, was repeated in HSE06 in a cell about twice as large, at one k-point. In gaps over 2 eV the levels moved by 0.3% of the gap on average, the relaxation energies by 1.5% of their mean and the barriers by 5% of theirs. In narrower gaps those were 1.3%, 7% and 27%, the last mostly in a few cases. Cross-sections typically moved under twofold, but at worst by over 10⁵ (in Ge). By the later, fuller set of those repeats, about one in nine distances between the minima, and one in seven Huang–Rhys factors, moved by 10% or more. Searching 26 crossings in all coordinates changed their barriers by about 20% of their mean, and lowered 5 by over 0.1 eV. In a small cell, VASP's HSE06 repeated 172 sums of the two relaxation energies to 0.3% of their mean in the wider gaps, and to 0.5% in the narrower. In one more it ended in another electronic state, and was 55% higher. A barrier that rests on an extended curve is rough. Searching 61 defects again, with three times the random moves, found a lower state at 7 of their 183 stable charges (4%).", "definitions": "Q is the mass-weighted distance along the straight line from the higher charge's minimum (x = 0) to the lower's (x = 1). A charge's relaxation energy is its energy at the other's structure above its own minimum. Its phonon energy is from the cell's curvature along Q about that minimum, and its Huang–Rhys factor counts the phonons in its relaxation. A barrier on the curves is the least classical energy at which the two states meet, with the carrier at its band's edge. Tunnelling or a crossing off the line can make a real activation energy far lower, and a repulsive centre's field adds to it. Marcus's is (released − λ)²/4λ, for the mean relaxation energy λ, where the two are within twofold. A capture is inverted if it releases more than the final charge's relaxation energy. Light's energies are vertical ones, between the level and that band's edge. They're given where they lie in the gap and both charges keep the carrier on the defect, and don't show that it glows. A width is at half height, for a Gaussian. It takes one vibration along the line for all those in the cell, and so is narrower than they would give wherever soft and stiff ones both take part. A cross-section is for direct capture by many phonons alone, into one final structure, and is the coefficient over √(3kT/m), with the density-of-states mass. It leaves out capture through excited or hydrogen-like states, other vibrations, Auger capture and light, so a real one can be far larger. The carrier is taken to be in its band, though many oxides trap holes by themselves. A host's atom between the sites, with an empty site beside it, has sometimes just swung aside by about 1 Å, with its bonds whole. A small v is a vacancy.", "notes_with_values_in_HSE06_unless_they_name_another_method": ["Some of these results are doubtful; see the notes after them."], "band_gap_eV": {"HSE06": 3.02, "DD-r²SCAN": 4.08, "HISS": 4.04, "r²SCAN": 1.79}, "level_above_valence_band_eV": {"HSE06": 0.22, "DD-r²SCAN": 0.85, "HISS": 0.72}, "distance_between_the_minima_u½Å": {"HSE06": 2.71, "DD-r²SCAN": 2.96, "HISS": 3.0}, "longest_move_of_an_atom_Å": {"HSE06": 0.15, "DD-r²SCAN": 0.17, "HISS": 0.17}, "part_of_each_relaxation_energy_from_ions_beyond_the_cell_eV": 0.26, "states": [{"charge": 1, "net_spin_μB": 2, "structure_in_HSE06": "One Li lies on a 5-fold site of Zn, with 5 O at 1.90 to 2.31 Å.", "relaxation_is_a_rough_one_from_an_extended_curve_in": "HSE06, DD-r²SCAN and HISS", "relaxation_energy_eV": {"HSE06": 0.87, "DD-r²SCAN": 1.04, "HISS": 1.18}, "phonon_energy_meV": {"HSE06": 27, "DD-r²SCAN": 29, "HISS": 31}, "Huang_Rhys_factor": {"HSE06": 26.0, "DD-r²SCAN": 30.0, "HISS": 34.0}}, {"charge": 0, "net_spin_μB": 1, "structure_in_HSE06": "One Li lies on a 5-fold site of Zn, with 5 O at 1.95 to 2.39 Å.", "relaxation_energy_eV": {"HSE06": 1.16, "DD-r²SCAN": 1.33, "HISS": 1.42}, "phonon_energy_meV": {"HSE06": 33, "DD-r²SCAN": 33, "HISS": 34}, "Huang_Rhys_factor": {"HSE06": 31.0, "DD-r²SCAN": 36.0, "HISS": 38.0}}], "electron_capture": {"reaction": "Li_Zn(+1) + e⁻ → Li_Zn(0)", "centre": "attractive", "energy_released_eV": {"HSE06": 2.8, "DD-r²SCAN": 3.24, "HISS": 3.32}, "barrier_rests_on_an_extended_curve_in": "HSE06, DD-r²SCAN and HISS", "Marcus's_barrier_eV": {"HSE06": 0.78, "DD-r²SCAN": 0.89, "HISS": 0.79}, "emitted_light_eV": {"HSE06": 1.64, "DD-r²SCAN": 1.9, "HISS": 1.91}, "its_width_at_0_K_eV": {"HSE06": 0.52, "DD-r²SCAN": 0.54, "HISS": 0.56}, "doubts_on_the_cross_section": "The coupling along the line is very weak, as it is where symmetry forbids it, so other vibrations, or a band just past the edge, may carry the capture. An attractive centre often captures much faster through its hydrogen-like states.", "direct_multiphonon_cross_section_at_300_K_cm²": {"HSE06": 1.9e-23, "DD-r²SCAN": "under 1e-24", "HISS": 1e-24}, "in_HSE06": {"coupling_eV_per_u½Å": 0.0011, "coupling_taken_at": "Li_Zn(+1)", "Sommerfeld_factor_at_300_K": 6.9, "coefficient_at_300_K_cm³_per_s": 4.4e-16, "cross_section_cm²": {"150 K": "under 1e-24", "450 K": 2.8e-22}, "its_activation_energy_near_300_K_eV": 0.16}}, "hole_capture": {"reaction": "Li_Zn(0) + h⁺ → Li_Zn(+1)", "centre": "neutral", "energy_released_eV": {"HSE06": 0.22, "DD-r²SCAN": 0.85, "HISS": 0.72}, "barrier_rests_on_an_extended_curve_in": "HSE06, DD-r²SCAN and HISS", "barrier_on_the_curves_eV": {"DD-r²SCAN": 0.01, "HISS": 0.05}, "Marcus's_barrier_eV": {"HSE06": 0.16, "DD-r²SCAN": 0.02, "HISS": 0.06}, "absorbed_light_that_frees_the_carrier_eV": {"HSE06": 1.38, "DD-r²SCAN": 2.18, "HISS": 2.14}, "direct_multiphonon_cross_section_at_300_K_cm²": {"HSE06": 7.7e-17, "DD-r²SCAN": 1.3e-14, "HISS": 2.3e-15}, "its_range_among_the_hybrids_in_decades": 2.2, "in_HSE06": {"coupling_eV_per_u½Å": 0.024, "coupling_taken_at": "Li_Zn(+1)", "Sommerfeld_factor_at_300_K": 1.0, "coefficient_at_300_K_cm³_per_s": 6.3e-10, "cross_section_cm²": {"150 K": 8.9e-18, "450 K": 2.1e-16}, "its_activation_energy_near_300_K_eV": 0.07}}, "agreement_between_methods": {"the_level_lies": {"in the gap's lower half": "HSE06, DD-r²SCAN and HISS"}, "the_lower_barrier_on_the_curves_is": {"the hole's": "HSE06, DD-r²SCAN and HISS"}, "the_electron's_capture_is": {"inverted": "HSE06, DD-r²SCAN and HISS"}, "the_hole's_capture_is": {"not inverted": "HSE06, DD-r²SCAN and HISS"}, "range_of_λ_among_the_hybrids_as_percent_of_its_mean": 24}, "atoms_in_HSE06": {"orbital_that_takes_the_carrier": "By Löwdin's projections at x = 0.5 and one k-point, which can make like atoms differ, it has 57% on O4 (mostly p), 6% on O6 (mostly p) and 6% on O2 (mostly p), and 5% on the half of the atoms that is furthest from the defect.", "bonds_and_near_distances_that_change_most_Å_from_+1_to_0": ["Zn1–O4 2.540 → 2.267", "Ga2–O4 1.974 → 1.864", "O4–Li1 2.090 → 1.980", "Ga1–O4 1.970 → 1.862", "Zn1–O8 1.934 → 2.032", "Ga2–O7 2.099 → 2.182"], "columns": "atom | place at x = 0, in Å from the defect's middle | move to x = 1, in Å | moments at x = 0 and 1, in μB | Bader charges likewise", "nearest_atoms": ["Li1 | 0.00 0.00 0.00 | -0.10 -0.06 -0.03 | 0.01 0.00 | 0.90 0.90", "O1 | 1.62 -0.87 0.44 | -0.01 0.00 0.00 | 0.00 0.00 | -1.37 -1.37", "O2 | -0.15 0.03 -1.94 | 0.03 0.01 -0.03 | 0.07 0.03 | -1.30 -1.31", "O3 | 0.00 1.97 0.12 | -0.01 -0.02 0.00 | 0.79 0.79 | -0.83 -0.83", "O4 | -1.84 -0.97 0.18 | 0.01 0.01 0.12 | 0.75 0.00 | -0.86 -1.37", "O5 | -0.06 0.15 2.31 | 0.03 0.01 0.04 | 0.03 0.03 | -1.33 -1.33", "Zn1 | -1.70 -0.88 2.71 | -0.02 -0.01 -0.15 | 0.02 0.00 | 1.34 1.36", "Ga1 | -1.77 -2.94 0.05 | -0.01 0.12 0.02 | 0.00 0.00 | 1.99 1.98", "Ga2 | -3.51 0.07 0.06 | 0.10 -0.07 0.02 | 0.00 0.00 | 1.99 1.99", "O6 | -1.79 -2.77 2.16 | 0.00 -0.08 0.11 | 0.05 0.00 | -1.31 -1.34", "O7 | -3.39 -0.01 2.15 | -0.06 0.03 0.10 | 0.04 0.00 | -1.32 -1.34", "O8 | -1.70 -0.88 4.65 | 0.00 0.00 -0.05 | 0.01 0.00 | -1.31 -1.31"]}, "curves_in_HSE06": {"columns": "x | Q in u½Å | the cell's energy in eV above its own minimum, of Li_Zn(+1) | of Li_Zn(0). Brackets mark a point that the curve leaves out, as one charge's electrons are changing their state there or before it, and a dash one that wasn't obtained.", "points": ["-1.88 | -5.10 | 2.598 | –", "-1.39 | -3.76 | 1.401 | –", "-0.92 | -2.50 | 0.608 | –", "-0.49 | -1.32 | 0.164 | (1.419)", "0.00 | 0.00 | 0.000 | 0.901", "0.25 | 0.68 | 0.039 | 0.517", "0.50 | 1.36 | 0.140 | 0.234", "0.75 | 2.03 | (0.262) | 0.060", "1.00 | 2.71 | (0.324) | 0.000", "1.38 | 3.76 | (0.480) | 0.149", "1.77 | 4.79 | (0.926) | 0.614", "2.14 | 5.81 | (1.705) | 1.418", "2.52 | 6.83 | – | 2.625"]}, "host_crystal": {"primitive_cell_Å": ["6.6346 0.0248 0.0275", "-1.6479 2.8543 0.0000", "1.6985 0.9806 8.6074"], "supercell_matrix": [[-2, -3, 1], [0, 3, -1], [-1, -3, -1]], "nearest_image_Å": 13.2, "means_over_directions_in_r²SCAN": {"optical_permittivity": 4.05, "static_permittivity": 11.9, "mean_longitudinal_optical_phonon_meV": 70}, "masses_of_one_band_and_valley_in_HSE06": {"electron": {"density_of_states": 0.25, "harmonic_mean": 0.25}, "hole": {"density_of_states": 2.1, "harmonic_mean": 1.7}}}, "notes_on_the_results": {"notes_with_values_in_HSE06_unless_they_name_another_method": ["In HSE06 the carrier changes its orbital on the defect between the minima. The curves keep to one orbital, so barriers beyond that change are less sure.", "In r²SCAN a carrier spread over the cell on relaxing, so there are no values."]}, "run_times": ["HSE06 relaxation and search for lower electronic states in our DFT code, 3 runs (168 atoms): 28 to 37 s each on one H200.", "HSE06 in our DFT code: both charges' relaxations, the points of both curves, and the searches for lower electronic states (168 atoms): 255 s on one H200.", "HSE06 relaxation of the perfect supercell, and band edges in the primitive cell, in our DFT code (168 atoms): 20 s on one H200.", "HSE06 electron–phonon couplings with the band edges in our DFT code (168 atoms): 106 s on one H200.", "DD-r²SCAN in our DFT code: both charges' relaxations, the points of both curves, and the searches for lower electronic states (168 atoms): 319 s on one H200.", "DD-r²SCAN relaxation of the perfect supercell, and band edges in the primitive cell, in our DFT code (168 atoms): 27 s on one H200.", "HISS in our DFT code: both charges' relaxations, the points of both curves, and the searches for lower electronic states (168 atoms): 332 s on one H200.", "HISS relaxation of the perfect supercell, and band edges in the primitive cell, in our DFT code (168 atoms): 41 s on one H200.", "r²SCAN in our DFT code: both charges' relaxations, the points of both curves, and the searches for lower electronic states (168 atoms): 1,093 s on 32 vCPUs (Intel Xeon).", "r²SCAN relaxation of the perfect supercell, and band edges in the primitive cell, in our DFT code (168 atoms): 18 s on 32 vCPUs (AMD EPYC)."]}